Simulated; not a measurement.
{"formula": "BaSr2Cu2", "space_group": "P4/mbm", "property": "optical response and colour of a metal", "method": {"name": "r²SCAN", "program": "dft", "known_error": "In our tests on 21 metals, its reflectance near 633 nm missed the measured one by 4 percentage points in the median, but by 19 to 28 in copper, TiN and AuAl₂, and in an earlier test by 38 in VN."}, "notes": ["The spectrum is that of independent particles, without local fields or spin–orbit coupling. The free electrons' damping isn't calculated, but taken as 0.1 eV. The transitions between bands are smeared by 0.1 eV, and their lifetimes, which would smooth peaks and dips, are left out.", "A reflectance is a flat surface's at normal incidence, and the colour is that of its mirror reflection in daylight. They and ε are means over polarisations. The film is free-standing and has that mean ε, and the sunlight is AM1.5G. The sphere is far smaller than the wavelength, and a value for a range is a mean over photon energy.", "r²SCAN puts the filled d bands of Cu too high, so any transitions from them begin too low, in a true metal by some tenths of an eV.", "The lowest plasmon is taken as the first energy at which ε₁ rises through zero with an ε₂ under 2, or under 5 if that zero is sharp. The strongest peak of energy loss can lie far higher."], "values": {"unscreened_plasma_energy_of_free_electrons_eV": 2.14, "least_unscreened_plasma_energy_over_polarisations_eV": 1.93, "polarisation_of_plasmon_and_onset": "along c", "lowest_plasmon_eV": 7.51, "interband_onset_eV": null, "reflectance_percent": {"450 nm": 51, "550 nm": 59, "633 nm": 59, "650 nm": 59}, "permittivity_at_633_nm": {"ε1": -6.4, "ε2": 13}, "interband_ε2": {"0.5 eV": 68, "0.75 eV": 37, "1 eV": 30, "1.25 eV": 21, "1.5 eV": 16, "2 eV": 13, "3 eV": 5.6, "5 eV": 2.5}, "plasmonic_quality_−ε1/ε2_at_633_nm": 0.48, "colour_CIELAB": {"L*": 81, "a*": 0, "b*": 7, "C*": 7}, "sunlight_absorbed_by_an_opaque_piece_percent": 40, "daylight_through_a_10_nm_film_percent": 40, "width_of_hyperbolic_range_eV": 0.0, "absorption_of_a_small_sphere_in_water_um2_per_um3": {"400 to 700 nm": 34, "700 to 1350 nm": 7.3}, "mean_interband_ε2_from_800_to_2500_nm": 31}, "structure": {"cell": {"a": 8.318, "c": 4.783}, "sites": [["Ba", "2a", 0, 0, 0], ["Sr", "4h", 0.1638, 0.6638, 0.5], ["Cu", "4g", 0.3974, 0.8974, 0]], "relaxed_in": "r²SCAN", "starting_structure": "a calculated one from the Alexandria database"}, "ground_state": {"method": "r²SCAN", "program": "dft", "energy_above_hull_meV_per_atom": 102, "magnetic_order": "none"}, "notes_on_the_results": {"notes": ["The free electrons' plasma energy is 2.14 eV (1.9 across c and 2.5 along c). The plasmon is given for light polarised along c, where the crystal conducts best. With the transitions between bands, the lowest plasmon lies at 7.51 eV, where that polarisation's ε₁ rises through zero and ε₂, with the free electrons' part, is 1.1. By axis, the lowest plasmons are: 7.58 eV across c and 7.51 eV along c.", "For light polarised along c, the ε₂ of the transitions between bands is already over 1 at 0.3 eV, the lowest energy that is looked at, so no onset is given. A clear window, in which it stays under 1 just above the plasmon, is looked for only where the plasmon lies under 5 eV.", "The absorption of a small sphere of it in water has no strong, clear peak between 0.5 and 5 eV, but rises to 130 μm² per μm³ by 5 eV. The sphere's plasmon needs ε₁ near −3.5 and a small ε₂.", "From 7.89 eV to 8 eV, the highest that is looked at, ε₁ is negative for one polarisation and positive for another, and that is the widest of several such stretches. But to count as hyperbolic it has to be larger in size than ε₂ in both, and no such range is 0.05 eV wide. Within that stretch it comes nearest at 7.98 eV, where ε is 0.07 + 0.85i across c and −0.10 + 1.2i along c."]}, "run_times": {"this_property": ["r²SCAN single point with independent-particle optics (10 atoms, 180 k-points, 45-point k-mesh for the optics, 189 bands, k·p interpolation between the k-points): 2.1 min on 4 vCPUs (Intel Xeon)."]}}